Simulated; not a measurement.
{"material": "amorphous Ge₃₀S₃₉Se₃₁", "family": "selector and phase-change alloys", "design": {"base": "Ge", "second": "Se", "second_percent": 31, "third": "S", "third_percent": 39, "fourth": null, "fourth_percent": 0}, "nominal_atomic_percent": {"Ge": 30.0, "S": 39.0, "Se": 31.0}, "method": "One cell of this glass, which learned potentials quenched from the melt and DFT then relaxed. One cell's values scatter about the glass's. The melts were cooled under a load, which was chosen to bring six trial glasses near their measured densities. So fast a quench leaves more disorder than a real glass has, and the composition may really crystallise or unmix. VASP then calculated the cells in r²SCAN+rVV10 at one k-point, without spin. A cell counts as relaxed if no force is over 0.15 eV/Å. A learned potential proposes how the ions follow a strain or a field, and directions in which it slides are pinned. That can leave one cell's modulus a fifth too high. The moduli are Voigt's averages, an upper bound. Neighbours are counted within 0.4 Å of the sum of their covalent radii but not across four-membered rings, and their means are over the atoms. The mean bond length averages each kind of bond's median. The formation energy is from the elements' crystals and molecules, whose runs had their own cutoff and k-meshes, with no correction. The electrons' responses are plain r²SCAN's. The spectrum is of independent electrons on a finer mesh, with the empty bands raised by HSE06's shift. Tauc's line is fitted where α is 100,000 to 400,000 per cm. The index is at 1550 nm, from that spectrum alone. The index leaves out the defects' absorption, below the Tauc gap or under 0.25 eV in r²SCAN. A nearly gapless cell's index can be a fifth from the others'.", "check_against_measurements": {"summary": "Against measurements on chalcogenide films and glasses, this method's mean error, and its root-mean-square error in a change, were: density 3% low and 4% (32 cases, and 1 with no value); Young's modulus 14% low and 20% (32 cases); index 7% high and 11% (18 cases); dielectric constant κ 4% high and 24% (8 cases, and 2 with no value); Tauc gap 22% low and 29% (27 cases). Over amorphous materials of all sorts, they were 1% high and 2% for 50 bond lengths, and 1% high and 13% for 53 coordination numbers. Between like materials the Tauc gap did no better than predicting no change. There were too few cases to judge dielectric constant κ. No formation energy or thermal conductivity was compared.", "properties": {"density": {"bar": "met", "least_change_taken_as_resolved": "10%"}, "Young's modulus": {"bar": "missed, with an error in a change of 20%, against a bar of 13% and 44% for predicting no change", "least_change_taken_as_resolved": "22%"}, "refractive index": {"bar": "missed, with an error in a change of 11%, against a bar of 3.5% and 22% for predicting no change", "least_change_taken_as_resolved": "13%"}, "mean bond length": {"bar": "missed, with an error in a change of 2.7% among films, against a bar of 2% and 22% for predicting no change", "least_change_taken_as_resolved": "4%"}, "mean coordination number": {"bar": "missed, with an error in a change of 13% (15% among films), against a bar of 10% and 69% for predicting no change", "least_change_taken_as_resolved": "17%"}}, "failed": {"Tauc gap, between like materials": "an error in a change of 29%, against a bar of 9% and 24% for predicting no change"}}, "atoms_in_the_cell": {"Ge": 30, "S": 39, "Se": 31}, "density_g_per_cm3": 3.323, "youngs_modulus_gpa": 14.112, "mean_coordination": 2.6, "mean_bond_length_angstrom": 2.292, "formation_energy_ev_per_atom": -0.236, "static_dielectric_constant": 6.22, "refractive_index": 2.194, "tauc_gap_ev": 1.561, "bulk_modulus_gpa": 9.367, "shear_modulus_gpa": 5.65, "electronic_dielectric_constant": 4.777, "hse06_gap_between_levels_at_gamma_ev": 2.382, "failures": [], "structure_from_the_learned_potential": {"cubic_cell_side_angstrom": 14.326, "positions_angstrom": {"Ge": [[8.545, 1.127, 6.178], [1.313, 12.364, 3.404], [1.114, 3.597, 2.286], [4.674, 9.647, 7.268], [4.458, 12.209, 1.904], [13.694, 9.492, 3.626], [12.699, 6.689, 9.632], [12.205, 2.944, 0.745], [9.195, 6.425, 14.095], [3.147, 0.938, 3.112], [12.296, 8.877, 6.781], [7.678, 1.177, 11.239], [1.149, 10.627, 6.365], [2.452, 3.313, 8.991], [3.828, 7.293, 13.017], [9.801, 6.897, 8.01], [6.624, 5.158, 13.317], [1.319, 0.367, 10.205], [11.343, 8.922, 13.886], [1.681, 3.088, 5.479], [13.062, 13.425, 11.119], [4.837, 0.611, 8.869], [10.417, 1.52, 3.354], [5.99, 7.084, 5.082], [1.367, 6.059, 10.936], [5.964, 9.659, 3.874], [4.338, 10.905, 13.152], [5.389, 9.753, 10.683], [10.411, 0.996, 12.47], [8.215, 4.821, 6.518]], "S": [[7.655, 6.32, 8.11], [10.861, 3.6, 3.92], [2.773, 10.898, 2.55], [7.371, 1.742, 4.357], [12.044, 13.917, 13.045], [5.895, 14.244, 10.743], [4.762, 7.851, 3.376], [8.351, 0.903, 2.762], [10.118, 11.307, 11.493], [11.385, 6.678, 13.703], [0.804, 2.824, 7.52], [8.242, 2.836, 7.585], [2.823, 13.908, 8.745], [1.164, 8.987, 4.859], [7.634, 8.606, 4.943], [6.348, 10.136, 8.718], [7.742, 13.701, 7.372], [4.968, 13.986, 3.117], [0.065, 2.653, 4.02], [1.388, 14.22, 2.212], [3.216, 1.471, 5.278], [10.598, 6.094, 9.91], [2.276, 5.669, 12.917], [2.659, 5.501, 9.196], [7.329, 3.342, 10.831], [1.14, 8.26, 10.625], [13.535, 0.51, 9.439], [11.832, 8.745, 4.584], [10.308, 9.067, 7.813], [4.18, 12.879, 14.141], [13.535, 11.658, 3.134], [0.067, 3.212, 0.361], [5.631, 3.707, 11.942], [9.726, 0.898, 10.33], [11.811, 0.94, 1.727], [5.733, 13.905, 7.06], [2.005, 2.341, 10.967], [10.365, 9.307, 11.861], [0.876, 13.164, 11.783]], "Se": [[13.299, 8.604, 10.9], [11.658, 11.832, 10.007], [14.027, 8.217, 1.614], [8.304, 4.341, 0.459], [4.574, 7.31, 6.964], [8.287, 0.592, 13.46], [8.712, 7.685, 1.72], [5.139, 6.288, 0.386], [10.745, 0.537, 5.494], [3.549, 11.21, 10.968], [4.681, 2.905, 8.339], [3.337, 2.87, 1.795], [2.516, 10.046, 8.198], [1.731, 12.816, 5.673], [13.491, 6.91, 7.393], [10.4, 5.646, 6.112], [1.362, 5.853, 3.01], [3.012, 9.203, 14.176], [13.699, 4.861, 10.728], [6.577, 10.255, 12.67], [13.318, 10.947, 7.284], [6.622, 4.846, 4.76], [13.547, 9.74, 14.231], [4.702, 7.465, 10.799], [4.985, 11.11, 5.449], [7.925, 6.748, 12.133], [11.353, 3.142, 12.852], [11.306, 4.726, 2.063], [2.504, 5.299, 5.004], [6.483, 10.957, 1.973], [10.011, 9.627, 1.395]]}}, "structure_relaxed_by_dft": {"cubic_cell_side_angstrom": 14.32, "positions_angstrom": {"Ge": [[8.538, 1.115, 6.167], [1.304, 12.353, 3.409], [1.11, 3.606, 2.288], [4.682, 9.646, 7.252], [4.45, 12.211, 1.908], [13.697, 9.467, 3.612], [12.694, 6.69, 9.633], [12.188, 2.955, 0.745], [9.179, 6.418, 14.103], [3.138, 0.942, 3.135], [12.302, 8.853, 6.777], [7.677, 1.175, 11.23], [1.162, 10.614, 6.359], [2.444, 3.314, 8.991], [3.829, 7.296, 13.015], [9.806, 6.885, 8.016], [6.6, 5.141, 13.315], [1.33, 0.361, 10.194], [11.346, 8.9, 13.893], [1.668, 3.087, 5.481], [13.068, 13.411, 11.108], [4.836, 0.616, 8.861], [10.385, 1.53, 3.334], [5.988, 7.087, 5.075], [1.373, 6.056, 10.937], [5.95, 9.672, 3.871], [4.35, 10.897, 13.15], [5.398, 9.746, 10.672], [10.41, 1.002, 12.471], [8.222, 4.822, 6.506]], "S": [[7.647, 6.327, 8.089], [10.863, 3.602, 3.919], [2.77, 10.883, 2.556], [7.336, 1.737, 4.367], [12.081, 13.946, 13.04], [5.911, 14.216, 10.713], [4.753, 7.857, 3.366], [8.303, 0.938, 2.749], [10.119, 11.322, 11.558], [11.378, 6.654, 13.682], [0.778, 2.841, 7.529], [8.227, 2.828, 7.568], [2.83, 13.905, 8.717], [1.179, 8.967, 4.851], [7.617, 8.641, 4.971], [6.371, 10.106, 8.704], [7.722, 13.683, 7.371], [4.962, 13.978, 3.148], [0.048, 2.646, 4.021], [1.386, 14.218, 2.215], [3.227, 1.486, 5.299], [10.584, 6.104, 9.937], [2.285, 5.657, 12.924], [2.683, 5.499, 9.204], [7.315, 3.339, 10.821], [1.138, 8.251, 10.605], [13.54, 0.492, 9.416], [11.833, 8.713, 4.578], [10.314, 9.059, 7.813], [4.182, 12.882, 14.136], [13.52, 11.641, 3.139], [0.057, 3.229, 0.357], [5.608, 3.705, 11.908], [9.74, 0.906, 10.33], [11.769, 0.943, 1.691], [5.73, 13.924, 7.039], [2.018, 2.334, 10.97], [10.342, 9.317, 11.88], [0.897, 13.159, 11.781]], "Se": [[13.293, 8.584, 10.917], [11.659, 11.803, 10.05], [14.034, 8.224, 1.581], [8.284, 4.33, 0.468], [4.538, 7.314, 6.938], [8.279, 0.579, 13.456], [8.719, 7.679, 1.733], [5.136, 6.297, 0.398], [10.73, 0.528, 5.475], [3.561, 11.213, 10.963], [4.681, 2.916, 8.342], [3.333, 2.87, 1.804], [2.529, 10.051, 8.194], [1.72, 12.817, 5.676], [13.49, 6.888, 7.39], [10.429, 5.62, 6.131], [1.393, 5.861, 3.004], [3.01, 9.209, 14.175], [13.707, 4.85, 10.71], [6.596, 10.246, 12.659], [13.325, 10.932, 7.276], [6.643, 4.852, 4.733], [13.532, 9.773, 14.228], [4.698, 7.461, 10.791], [4.951, 11.121, 5.44], [7.91, 6.732, 12.134], [11.345, 3.159, 12.846], [11.281, 4.736, 2.064], [2.545, 5.268, 4.984], [6.481, 10.97, 1.973], [10.026, 9.631, 1.393]]}}, "run_times": ["melt and quench on a learned NEP in LAMMPS, and an anneal on PET-MAD-S 1.6, 6 runs (100 atoms): 1,207 to 1,262 s each on 4 vCPUs (AMD EPYC).", "r²SCAN+rVV10 relaxation in VASP, 6 runs (100 atoms): 325 to 5,673 s each on 16 vCPUs (AMD EPYC, Intel Xeon).", "r²SCAN response to a field in VASP, with no result: 177 s on 16 vCPUs (AMD EPYC).", "r²SCAN+rVV10 elastic constants in VASP, 6 runs (100 atoms): 843 to 2,309 s each on 16 vCPUs (AMD EPYC, Intel Xeon).", "HSE06 levels in VASP, 4 runs (100 atoms): 154 to 2,254 s each on 16 vCPUs (AMD EPYC, Intel Xeon).", "r²SCAN optical spectrum in VASP, 4 runs (100 atoms): 537 to 1,473 s each on 16 vCPUs (AMD EPYC, Intel Xeon).", "r²SCAN response to a field in VASP, 3 runs (100 atoms): 1,710 to 2,308 s each on 16 vCPUs (AMD EPYC).", "r²SCAN+rVV10 force constants in VASP, 3 runs (100 atoms): 836 to 914 s each on 16 vCPUs (Intel Xeon)."]}